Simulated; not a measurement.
{"formula": "RuRh5", "space_group": "P4/mmm", "property": "optical response and colour of a metal", "method": {"name": "r²SCAN", "program": "dft", "known_error": "In our tests on 21 metals, its reflectance near 633 nm missed the measured one by 4 percentage points in the median, but by 19 to 28 in copper, TiN and AuAl₂, and in an earlier test by 38 in VN."}, "notes": ["The spectrum is that of independent particles, without local fields or spin–orbit coupling. The free electrons' damping isn't calculated, but taken as 0.1 eV. The transitions between bands are smeared by 0.1 eV, and their lifetimes, which would smooth peaks and dips, are left out.", "A reflectance is a flat surface's at normal incidence, and the colour is that of its mirror reflection in daylight. They and ε are means over polarisations. The film is free-standing and has that mean ε, and the sunlight is AM1.5G. The sphere is far smaller than the wavelength, and a value for a range is a mean over photon energy. The dip is the lowest clear local minimum from 390 to 750 nm, and its place is only rough.", "The lowest plasmon is taken as the first energy at which ε₁ rises through zero with an ε₂ under 2, or under 5 if that zero is sharp. The strongest peak of energy loss can lie far higher. Over 8 eV ε₁ often grazes zero, so the plasmon can be many eV wide, and another zero could have counted. Its energy hasn't been tested against measurement."], "values": {"unscreened_plasma_energy_of_free_electrons_eV": 8.37, "least_unscreened_plasma_energy_over_polarisations_eV": 7.28, "polarisation_of_plasmon_and_onset": "across c", "lowest_plasmon_eV": 9.31, "interband_onset_eV": null, "reflectance_percent": {"450 nm": 77, "550 nm": 81, "633 nm": 82, "650 nm": 82}, "permittivity_at_633_nm": {"ε1": -39, "ε2": 35}, "dip_in_reflectance": {"wavelength_nm": 400, "reflectance_percent": 74}, "interband_ε2": {"0.5 eV": 182, "0.75 eV": 95, "1 eV": 66, "1.25 eV": 57, "1.5 eV": 51, "2 eV": 33, "3 eV": 18, "5 eV": 3.9}, "plasmonic_quality_−ε1/ε2_at_633_nm": 1.1, "colour_CIELAB": {"L*": 92, "a*": 0, "b*": 3, "C*": 3}, "sunlight_absorbed_by_an_opaque_piece_percent": 17, "daylight_through_a_10_nm_film_percent": 9, "width_of_hyperbolic_range_eV": 0.0, "absorption_of_a_small_sphere_in_water_um2_per_um3": {"400 to 700 nm": 6.1, "700 to 1350 nm": 1.4}, "mean_interband_ε2_from_800_to_2500_nm": 79}, "structure": {"cell": {"a": 2.681, "c": 11.417}, "sites": [["Ru", "1a", 0, 0, 0], ["Rh", "1d", 0.5, 0.5, 0.5], ["Rh", "2g", 0, 0, 0.3344], ["Rh", "2h", 0.5, 0.5, 0.1636]], "relaxed_in": "r²SCAN", "starting_structure": "a calculated one from the Alexandria database"}, "ground_state": {"method": "r²SCAN", "program": "dft", "energy_above_hull_meV_per_atom": 10, "magnetic_order": "none"}, "notes_on_the_results": {"notes": ["The free electrons' plasma energy is 8.37 eV (8.9 across c and 7.3 along c). The plasmon is given for light polarised across c, where the crystal conducts best. With the transitions between bands, the lowest plasmon lies at 9.31 eV, where that polarisation's ε₁ rises through zero and ε₂, with the free electrons' part, is 1.1.", "For light polarised across c, the ε₂ of the transitions between bands is already over 1 at 0.3 eV, the lowest energy that is looked at, so no onset is given. A clear window, in which it stays under 1 just above the plasmon, is looked for only where the plasmon lies under 5 eV.", "The absorption of a small sphere of it in water has no strong, clear peak between 0.5 and 5 eV, but rises to 69 μm² per μm³ by 5 eV. The sphere's plasmon needs ε₁ near −3.5 and a small ε₂."]}, "run_times": {"this_property": ["r²SCAN single point with independent-particle optics (6 atoms, 768 k-points, 192-point k-mesh for the optics, 112 bands, k·p interpolation between the k-points): 77 s on 4 vCPUs (Intel Xeon)."]}}